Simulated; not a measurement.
{"material": "P6₄22 TaSi₂(0001) on Fm-3m Co(111)", "family": "joints between two conductors", "design": {"substrate": "Co Fm-3m", "film": "TaSi2", "fit": 1}, "method": "One abrupt interface between two stoichiometric slabs in vacuum, at 0 K, with the film strained to the substrate. Indices are on the axes of each space group's standard setting. Each crystal was relaxed beforehand in r²SCAN+rVV10 in VASP. The learned potential PET-MAD ranked its faces and endings, and with D3 chose the arrangement, and but for magnetic metals and some other magnets set the film's thinning and inner displacements and each slab's far face, which DFT holds as they are. r²SCAN+rVV10 in our DFT code (PAW, 480 eV, dipole correction) relaxed up to 6 Å on each side of the interface, and the same atoms of each slab alone, for up to three pairs of endings. The values are those of the pair with the highest work of separation less the cost of its two cuts, which is the potential's less what the bare slabs gain in DFT.", "check_against_measurements": {"summary": "The works were compared with published values for 30 pairs. The 6 pairs of solid elements, whose values rest on estimated surface energies, were 0.27 J/m² off (root mean square), but the 24 of a metal on a carbide, nitride or boride, mostly measured as liquid drops and then raised by 28% (the median by which the solid metals' calculated surface energies exceed their liquids' measured surface tensions), were 1.3 J/m² too high on average, and their differences hardly beat predicting none (1.15 against 1.26 J/m²). The work functions of 41 faces, nearly all of elements, were 0.31 eV off, and 0.11 eV too low on average. Works between other compounds, and the distance, are unchecked. About a fifth of the library was added after this comparison: most of its magnets, ordered alloys and semimetals, every crystal of over 24 atoms, and those with Pr, Nd or a noble gas.", "properties": {"work of separation": {"bar": "missed, with an error in a change of 1.18 J/m², against a bar of 0.45 and 1.44 for predicting no change", "least_change_taken_as_resolved": "1.45 J/m²"}, "contact potential": {"bar": "missed, with an error in a change of 0.41 eV, against a bar of 0.30 and 0.82 for predicting no change", "least_change_taken_as_resolved": "0.45 eV"}}}, "warnings": ["Nothing tests how far the two crystals would react in time, or whether this interface could be grown. Other faces, endings or oxygen contents can give very different values."], "substrate": {"formula": "Co", "space_group": "Fm-3m", "lattice_lengths_A": [3.502, 3.502, 3.502], "face": "(111)", "cells_in_the_ending": 1, "outer_planes_before_relaxing": "Co, Co at 2.0 Å", "bare_work_function_eV": 5.19}, "film": {"formula": "TaSi2", "space_group": "P6_422", "lattice_lengths_A": [4.767, 4.767, 6.553], "face": "(0001)", "cells_in_the_ending": 1, "outer_planes_before_relaxing": "TaSi₂, TaSi₂ at 2.2 Å", "on_the_relaxed_bare_face": "each element's outermost atom lies at a depth of 0.0 Å for Si and 0.2 Å for Ta", "note": "The lattice lengths are the unstrained crystal's, and the bare levels the strained film's.", "bare_work_function_eV": 4.35}, "fit": "1 cell of TaSi₂(0001) on 4 of Co(111), with [2-1-10] along [10-1], in 21.2 Å² and 42 atoms; the film is strained by +3.9% and +3.9% in the plane and −1.4% along its normal", "values": {"work_of_separation_J_per_m2": 4.87, "shortest_distance_across_A": 2.3, "contact_potential_eV": -0.84}, "standard_errors": {}, "definitions": {"work_of_separation_J_per_m2": "The energy to part the interface into two relaxed slabs, with the film still strained.", "shortest_distance_across_A": "The shortest distance between an atom of the substrate and one of the film.", "contact_potential_eV": "The film's work function less the substrate's, on the bare faces that join."}, "search": ["the learned potential PET-MAD, with D3's dispersion, relaxed 32 placings, and has a work of separation of 5.25 J/m² for this one", "TaSi₂ ends, before relaxing and in one cell of its face, in TaSi₂, TaSi₂ at 2.2 Å", "TaSi₂ is chiral, and the search may have laid it in either hand", "the potential has no spin, and was given Ni in place of Co", "in the search, ferromagnetic Co kept its bulk's structure throughout"], "other_endings": [], "bonding": "shortest distance across 2.30 Å (Si–Co, the film's atom first); contacts within 1.17 times their covalent radii and 0.7 Å of both atoms' shortest: Si–Co 28.2 per nm² at 2.30–2.50 Å, Ta–Co 4.7 per nm² at 2.40 Å", "structure": {"cell_A": [[4.953, 0.0, 0.0], [-2.476, 4.289, 0.0], [0.0, 0.0, 36.0]], "symbols": "Co Co Co Co Co Co Co Co Co Co Co Co Co Co Co Co Co Co Co Co Co Co Co Co Ta Si Si Ta Si Si Ta Si Si Ta Si Si Ta Si Si Ta Si Si", "substrate_atoms": 24, "positions_from_the_learned_potential_A": [[1.24, 0.71, 6.57], [0.0, 1.43, 8.59], [0.0, 0.0, 10.62], [1.24, 0.71, 12.64], [-0.0, 1.43, 14.66], [0.0, 0.0, 16.68], [-0.0, 2.86, 6.57], [-1.24, 3.57, 8.59], [-1.24, 2.14, 10.62], [-0.0, 2.86, 12.64], [-1.24, 3.57, 14.66], [-1.24, 2.14, 16.68], [3.71, 0.71, 6.57], [2.48, 1.43, 8.59], [2.48, -0.0, 10.62], [3.71, 0.71, 12.64], [2.48, 1.43, 14.66], [2.48, -0.0, 16.68], [2.48, 2.86, 6.57], [1.24, 3.57, 8.59], [1.24, 2.14, 10.62], [2.48, 2.86, 12.64], [1.24, 3.57, 14.66], [1.24, 2.14, 16.68], [3.03, 1.28, 29.31], [0.52, 2.79, 29.43], [-1.88, 4.06, 29.43], [0.56, 1.28, 27.27], [0.62, 4.11, 27.27], [2.98, 2.75, 27.27], [-0.68, 3.43, 25.13], [4.28, 0.51, 25.12], [1.8, 2.05, 25.12], [3.03, 1.28, 22.98], [0.61, 2.74, 22.98], [-1.96, 4.13, 22.99], [0.55, 1.28, 20.82], [0.66, 4.11, 20.84], [2.94, 2.76, 20.86], [-0.69, 3.41, 18.79], [4.16, 0.65, 18.61], [1.98, 1.92, 18.68]], "relaxed_positions_A": [[1.24, 0.71, 6.57], [0.0, 1.43, 8.59], [0.0, 0.0, 10.62], [1.19, 0.65, 12.65], [-0.09, 1.29, 14.76], [-0.11, -0.24, 16.91], [0.0, 2.86, 6.57], [-1.24, 3.57, 8.59], [-1.24, 2.14, 10.62], [-0.04, 2.79, 12.65], [-1.37, 3.41, 14.63], [-1.35, 1.93, 16.8], [3.71, 0.71, 6.57], [2.48, 1.43, 8.59], [2.48, 0.0, 10.62], [3.68, 0.65, 12.65], [2.4, 1.34, 14.62], [2.38, -0.18, 16.35], [2.48, 2.86, 6.57], [1.24, 3.57, 8.59], [1.24, 2.14, 10.62], [2.43, 2.79, 12.59], [1.2, 3.42, 14.62], [1.12, 1.93, 16.73], [3.52, 1.8, 29.37], [1.01, 3.32, 29.49], [-1.4, 4.59, 29.49], [1.05, 1.8, 27.34], [1.1, 4.63, 27.33], [3.47, 3.27, 27.33], [-0.2, 3.95, 25.2], [4.76, 1.03, 25.19], [2.28, 2.58, 25.19], [3.52, 1.81, 23.02], [1.12, 3.29, 23.04], [-1.51, 4.62, 23.04], [1.07, 1.82, 20.88], [1.14, 4.62, 20.87], [3.47, 3.3, 20.88], [-0.18, 3.99, 18.75], [4.75, 1.17, 18.71], [2.36, 2.55, 18.72]], "largest_force_eV_per_A": 0.037}, "run_times": ["structure search with the learned potential PET-MAD and D3 (42 atoms): 65 s on 16 vCPUs (AMD EPYC).", "r²SCAN+rVV10 relaxation of a slab in our DFT code, 5 runs (18 to 42 atoms): 22 to 1,319 s each on 16 vCPUs (Intel Xeon).", "r²SCAN+rVV10 single point of a slab in our DFT code, 3 runs (18 to 42 atoms): 28 to 505 s each on 16 vCPUs (AMD EPYC, Intel Xeon)."]}